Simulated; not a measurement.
{"formula": "HoVO4", "space_group": "I4_1/amd", "property": "relaxed structure and ground state", "method": {"name": "MS2", "program": "VASP 6.6.1", "in_general": "The crystal is relaxed with density functional theory in VASP, a plane-wave PAW code, using MS2, a meta-GGA functional, with spin. DFT starts from a learned potential's guess (PET-MAD or PET-OMat) where that lies near the starting structure, and from the starting structure too where the guess goes far. A few collinear magnetic orders are tried wherever a moment survives, and the relaxation keeps the starting symmetry unless such an order lowers it. All this is at 0 K, for perfectly ordered crystals, without zero-point energy, spin–orbit coupling, a Hubbard U or long-range dispersion forces. VASP gives the energies, forces and stresses, and our own optimiser moves the atoms and the cell, with the stress corrected for the finite cutoff. In our tests, runs on one structure settled in states up to 0.17 eV per atom apart, and volumes were up to 8% too small.", "caveats": ["Holding 4f in the core can leave false steps in formation energy against La and Lu, which keep it in the valence. We haven't measured them in MS2. A frozen 4f shell overstates the lanthanides' contraction. In our r²SCAN tests against measured cells, insulators' volumes were typically 2% too large with Pr or Nd and 1 to 2% too small with Dy to Tm, against 0.5% too large with Y, La or Lu.", "Our PAW files hold the 4f electrons of Ho in the core, as those of a trivalent ion, so its 4f moments and levels are left out unless a method treats that shell by name."]}, "notes": ["Ho is calculated as trivalent, with its 4f electrons held in the core, so their moment and levels are left out.", "Holding 4f in the core can leave false steps in formation energy against La and Lu, which keep it in the valence. We haven't measured them in MS2. A frozen 4f shell overstates the lanthanides' contraction. In our r²SCAN tests against measured cells, insulators' volumes were typically 2% too large with Pr or Nd and 1 to 2% too small with Dy to Tm, against 0.5% too large with Y, La or Lu."], "structure": {"origin_choice": 2, "cell": {"a": 7.077, "c": 6.236}, "sites": [["Ho", "4a", 0, 0.75, 0.125], ["V", "4b", 0, 0.25, 0.375], ["O", "16h", 0, 0.0645, 0.1999]], "relaxed_in": "MS2", "starting_structure": "a measured one from the Crystallography Open Database", "before_relaxation": {"space_group": "I4_1/amd", "origin_choice": 2, "cell": {"a": 7.121, "c": 6.293}, "sites": [["Ho", "4a", 0, 0.75, 0.125], ["V", "4b", 0, 0.25, 0.375], ["O", "16h", 0, 0.064, 0.203]]}}, "values": {"volume_Å3_per_atom": 13.01, "density_g_per_cm3": 5.95, "formation_energy_eV_per_atom": -3.104, "band_gap_eV": 3.23, "least_direct_gap_eV": 3.23, "magnetic_order_without_4f_moments": "none"}, "measured": ["Measured at an unlisted temperature: a = 7.121 Å and c = 6.293 Å (Fuess and Kallel, Journal of Solid State Chemistry 5, 11, 1972; COD 1526061). The relaxed volume is 2.1% smaller. In the measured cell, the relaxed fractional coordinates put every atom within 0.02 Å of its measured place."], "notes_on_the_results": {"notes": ["Relaxed HoVO₄: space group I4_1/amd, 12 atoms in the primitive cell, 13.01 Å³ per atom, 5.95 g/cm³", "Neighbours: Ho has 8 O (4 at 2.27 and 4 at 2.41 Å) [distorted HoO₈ triangular dodecahedron]. V has 4 O at 1.71 Å [VO₄ tetrahedron, angles 101 to 114°]. O has 1 V at 1.71 Å and 2 Ho at 2.27 and 2.41 Å. The shortest Ho–V distance is 3.12 Å, Ho–Ho 3.87 Å and V–V 3.87 Å.", "Formation energy: −3.104 eV per atom, from hcp Ho (space group P6_3/mmc), bcc V (space group Im-3m) and O₂ molecules.", "Magnetism: no moments survive from a start with parallel spins. Ho's 4f moment is left out, since its 4f electrons are held in the core.", "Band gap (MS2): 3.23 eV, direct, at Γ."]}, "run_times": {"this_calculation": ["VASP, MS2 single point, 2 runs (12 atoms): 2.6 min (5×5×5 k-mesh) and 5.7 min (3×3×3 k-mesh, spin-polarised, light settings) on 4 vCPUs.", "The learned potential PET-OMat, finite-difference Hessian to precondition DFT's relaxation (12 atoms): 9 s on 4 vCPUs (AMD EPYC).", "VASP, MS2 relaxation (12 atoms, 3×3×3 k-mesh, 3 steps): 2.9 min on 16 vCPUs (AMD EPYC).", "VASP, MS2 single point with band energies (12 atoms, 4×4×4 k-mesh, bands at 79 k-points): 6.9 min on 16 vCPUs (Intel Xeon).", "Together these used 3.2 vCPU-hours."]}}